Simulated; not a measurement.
{"formula": "Sr2PI", "space_group": "R-3m", "property": "effective masses", "method": {"name": "r²SCAN+rVV10 without spin–orbit coupling or phonons, as the bare bands' conductivity masses, averaged over each edge's carriers at 300 K", "program": "The DFT code and BoltzTraP2 26.3.1", "known_error": "We have no test on bands as narrow as its holes', whose masses depend strongly on the functional, and whose real carriers often hop as small polarons, while in our tests the electrons' masses of 12 semiconductors were 8% off HSE06's."}, "notes": ["A carrier's mass is the harmonic mean over directions.", "The distance to the next band is the least at one k-point, among the states within 0.1 eV of the edge.", "Spin–orbit coupling on its heavy atoms can change the masses markedly.", "Spin–orbit coupling splits a degenerate valence top, and can make the holes' density-of-states mass lighter.", "Coordinates of k are in the reciprocal axes of the conventional cell.", "The remaining notes are on the crystal's structure and ground state.", "The gap in r²SCAN+rVV10 is typically 20 to 30% too narrow, by our tests."], "structure": {"cell": {"a": 4.507, "c": 23.28}, "sites": [["Sr", "6c", 0, 0, 0.2681], ["P", "3a", 0, 0, 0], ["I", "3b", 0, 0, 0.5]], "relaxed_in": "r²SCAN+rVV10", "starting_structure": "a calculated one, made by putting other elements into a structure from the Materials Project or the Crystallography Open Database and relaxing it with the learned potential PET-OMat"}, "values": {"electron_mass_mₑ": 0.44, "electron_masses_by_direction_mₑ": {"in the ab plane": 0.43, "along c": 0.46}, "electron_density_of_states_mass_mₑ": 1.1, "effective_density_of_conduction_states_at_300_K_per_cm3": 2.8e+19, "conduction_bottom_at": "zone-boundary point k = (0, 0.5, 1)", "distance_to_the_next_conduction_band_eV": 1.47, "hole_mass_mₑ": 3.1, "hole_masses_by_direction_mₑ": {"in the ab plane": 2.7, "along c": 4.5}, "hole_density_of_states_mass_mₑ": 5.6, "effective_density_of_valence_states_at_300_K_per_cm3": 3.3e+20, "valence_top_at": "Γ", "distance_to_the_next_valence_band_eV": 0.0}, "ground_state": {"method": "r²SCAN+rVV10", "program": "dft", "energy_above_hull_meV_per_atom": 0, "magnetic_order": "none"}, "notes_on_the_results": {"notes": ["Two bands meet at the valence top, to within 5 meV."]}, "run_times": {"this_property": ["r²SCAN+rVV10 single point with band energies, 4 runs (4 atoms, 64 k-points): from 7 s (bands at 50 k-points) to 20 s (bands at 288 k-points) on 4 vCPUs (Intel Xeon), summing to 57 s.", "r²SCAN+rVV10 single point with band energies, 2 runs (4 atoms, 64 k-points, bands at 320 k-points): 4 to 8 s each on 16 vCPUs.", "BoltzTraP2, band interpolation and Boltzmann transport (4 atoms, 3 bands, 689 irreducible k-points): 25 s on 4 vCPUs (Intel Xeon).", "Together these used 8.7 vCPU-minutes."]}}